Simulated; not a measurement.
{"formula": "CrTa2Se2S4", "space_group": "R3m", "property": "band gap", "method": {"name": "HSE06, without phonons or spin–orbit coupling", "program": "dft", "known_error": "In our tests HSE06 left no gap in two magnets that are measured to have one of about 1 eV or more."}, "notes": ["The calculation keeps the crystal's symmetry, so it could miss a gap that needs orbitals or charges to order, or atoms to pair.", "Spin–orbit coupling, which is left out, can open a gap in a partly filled 4d or 5d shell.", "The remaining notes are on the crystal's structure and ground state.", "Without a U, r²SCAN+rVV10 can turn an insulating sulfide or selenide with moments into a metal, as r²SCAN did GaV₄S₈ in our tests, though most such metals had no gap in HSE06 either.", "r²SCAN+rVV10 can give a metal moments that are too large, or that the real one lacks, and can choose the wrong order."], "values": {"band_gap_eV": 0.0}, "structure": {"cell": {"a": 3.319, "c": 56.325}, "sites": [["Cr", "3a", 0, 0, 0], ["Ta", "3a", 0, 0, 0.2217], ["Ta", "3a", 0, 0, 0.4451], ["Se", "3a", 0, 0, 0.3056], ["Se", "3a", 0, 0, 0.3611], ["S", "3a", 0, 0, 0.0841], ["S", "3a", 0, 0, 0.1395], ["S", "3a", 0, 0, 0.5274], ["S", "3a", 0, 0, 0.5827]], "relaxed_in": "r²SCAN+rVV10", "starting_structure": "a calculated one from the Alexandria database"}, "ground_state": {"method": "r²SCAN+rVV10", "program": "dft", "energy_above_hull_meV_per_atom": 70, "band_gap_eV": 0.0, "band_gap_with_spin_orbit_eV": 0.0, "magnetic_order": "ferrimagnetic"}, "notes_on_the_results": {"notes": ["Neither spin has a gap at the Fermi level in HSE06.", "The remaining notes are on the crystal's structure and ground state.", "The crystal's relaxation began in space group P3m1 with 9 atoms in the primitive cell, and didn't keep that symmetry.", "Its opposed Cr and Ta moments are equal, as in an antiferromagnet, and it counts as ferrimagnetic only because no symmetry relates their sites."]}, "run_times": {"this_property": ["HSE06 single point with band energies, 2 runs (36 atoms, 12 k-points, bands at 14 k-points, spin-polarised): 8.7 to 9.3 min each on 32 vCPUs (AMD EPYC).", "PBEsol+U single point, 6 runs (36 atoms, 9 k-points, spin-polarised): 43 to 68 s each on 4 vCPUs (AMD EPYC), summing to 6.1 min.", "PBEsol+U search for the lowest filling of the orbitals (36 atoms, 9 k-points, spin-polarised, light settings): 7.3 min on 4 vCPUs (AMD EPYC).", "Together these used 11 vCPU-hours."]}}